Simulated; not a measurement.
{"molecule": "PdOCl", "what": "How chlorooxopalladium ionises, takes up an electron and breaks into ions, in the gas", "formula": "ClOPd", "about": "Each species is calculated as one molecule in vacuum, in its lowest form found. Molecules are chosen to fill series, and some have never been made.", "series": ["The ions of MOCl, in the gas", "The ions of Pd(O)X, in the gas", "Ions by the loss of O from MOCl, in the gas", "Ions by the loss of O from Pd(O)X, in the gas", "Ions by the loss of Cl from MOCl, in the gas", "Ions by the loss of X from Pd(O)X, in the gas"], "method": {"program": "PySCF 2.15.1, with density fitting. Our own code converges most of its orbitals, by direct minimisation, moves the atoms, and does some of its sums in a faster order.", "structures": "Relaxed in ωB97X-D3(BJ) and def2-TZVP (def2-SVP on C and H past 12 atoms), with core potentials beyond Kr, and with diffuse s and p functions for an anion. Differences of its forces gave the harmonic vibrations. Hirshfeld's charges and spins rest on spherical, spin-restricted Hartree–Fock atoms in their ground configurations, with fractional fillings.", "search": "A neutral's shapes, conformers and spins were searched with the learned potential OrbMol-v2, and then with DFT. Each ion was relaxed in its likely spins, first in def2-SVP, from the neutral's structure, from forms that the potential proposed and, with up to 8 atoms, from stretched and bent ones. It's the lowest form that any start reached, even if its bonds changed. Other isomers weren't searched for, and may lie lower.", "energies": "Differences of single points on those structures, with all electrons and scalar relativity (X2C), in x2c-TZVPPall with diffuse s, p and d functions (on H, x2c-TZVPall with a diffuse s). Each electronic state is the lowest found in ωB97X-D3(BJ), and the other methods start from it. Open shells are unrestricted, and so is a singlet where that was found to lower it. The main method is ωB97M-V, whose VV10 term is added after convergence, and B2GP-PLYP is a double hybrid. Each species has the spin that is lowest in ωB97M-V, unless all three other functionals put another lower. PBE0, and r²SCAN more so, tend to spread a hole or an extra electron too widely, which makes such ions too stable. An anion counts only if it holds its electron, in ωB97M-V and at its own structure, since the energy of one that doesn't depends on the basis.", "CCSD(T)": "On BHandHLYP's determinant of the same state, in x2c-QZVPPall with diffuse s to f functions (on H, x2c-TZVPPall with diffuse s and p). The empty orbitals are cut to the natural ones with fillings over about 10⁻⁴, and MP2 adds the rest. The valence is correlated, with the outer core of groups 1 to 12 and the filled d shell of groups 13 and 14. It isn't extrapolated to a complete basis.", "shared_terms": "Every method's value includes the same spin–orbit shift, from two-component X2C with Boettger's screening, in a split-valence basis, with 30% exact and 70% non-collinear Slater exchange, whose spin part is scaled where a transition metal's spin would otherwise change. In tests that scaling itself lowered a state by up to 0.14 eV (2% of an ionisation energy), and which states had it isn't recorded. The shift can also miss much of a degenerate level's lowering, which matters most in small radicals of heavy metals. Adiabatic values and thresholds are for 0 K, with the same unscaled zero-point energies. Vertical ones have none. An affinity is positive where the anion lies below the neutral.", "neutrals_whose_search_was_refined_in_PBE0-D3(BJ)_in_dft": ["PdCl"]}, "checks_against_measurements": ["On 24 measured vertical ionisation energies of transition metals' compounds (d⁰ and d¹⁰ halides and oxides, metallocenes and two carbonyls), ωB97M-V is off by a mean of 0.22 eV (2.3%), which passes the limit of 5% that was set beforehand, as do its trends. It had no case like this one, so this counts as unchecked.", "On 23 measured adiabatic ionisation energies of transition metals' compounds (small oxides, carbonyls, Cp compounds and three monofluorides), ωB97M-V is off by a mean of 0.22 eV (2.9%), which passes the limit of 5% that was set beforehand, as do its trends. It had no case like this one, so this counts as unchecked.", "On 36 measured adiabatic electron affinities of transition metals' compounds (mostly oxides and carbonyls, with only two halides), ωB97M-V is off by a mean of 0.20 eV (9.8%), which passes the limit of 12% that was set beforehand, as do its trends. It had no case like this one, so this counts as unchecked.", "On 14 measured vertical detachment energies (two thirds of them of metal halides' closed-shell anions), ωB97M-V is off by a mean of 0.13 eV (2.7%), but that is too few to judge. It gave no value for 1 more. Its mean signed error is -2.0%, and its largest is 0.22 eV. Its differences between related molecules are 17% off, and 5 of the 5 that are clearly not zero have the right sign. The other methods' mean errors are PBE0-D3(BJ) 11.1% on 14, r²SCAN-D4 15.0% on 14, B2GP-PLYP-D3(BJ) 5.4% on 14, CCSD(T) 1.2% on 14.", "On 16 measured thresholds of dissociative ionisation (of halomethanes, three hydrides and three carbonyls), ωB97M-V is off by a mean of 0.25 eV (2.1%), which passes the limit of 3% that was set beforehand, as do its trends. It had no case like this one, so this counts as unchecked.", "Vertical affinities and the other thresholds have no check of their own."], "check_of_the_search": "120 of these molecules, of up to 25 atoms, were drawn at random and calculated again from other starts, with twice the search. Of 63 main-group ones, 59 kept their ionisation energies and adiabatic affinity within 0.05 eV (about 0.5% of an ionisation energy), and in 1 a value changed by over 0.2 eV or only one search found the ion. Of 57 with a transition metal, 54 kept their ionisation energies and adiabatic affinity within 0.05 eV (about 0.5% of an ionisation energy), and in none a value changed by over 0.2 eV or only one search found the ion.", "check_in_a_second_code": "Psi4 1.11 repeated ωB97M-V's single points for 56 small molecules drawn at random, from its own first guess and with no search for the electronic state. Of 99 adiabatic ionisation energies and affinities, 88 agree within 0.02 eV (about 0.2% of an ionisation energy, or 1% of an affinity), and 9 differ by over 0.1 eV. In 8 of those Psi4's total energies are the higher, as they would be if it stopped in a higher state. The median difference is 0.3 meV. ", "doubts": ["Some of these results are doubtful; see the notes after them."], "ionisation": {"vertical_ionisation_energy": {"eV": {"ωB97M-V": 10.65, "PBE0-D3(BJ)": 10.65, "r²SCAN-D4": 10.63, "B2GP-PLYP-D3(BJ)": 10.85, "CCSD(T)": 10.76}, "agreement": "They agree on its sign, and span 0.22 eV (2% of ωB97M-V's).", "of_which_eV": {"spin–orbit": -0.05}}, "adiabatic_ionisation_energy": {"eV": {"ωB97M-V": 10.61, "PBE0-D3(BJ)": 10.64, "r²SCAN-D4": 10.67, "B2GP-PLYP-D3(BJ)": 10.83, "CCSD(T)": 10.73}, "agreement": "They agree on its sign, and span 0.22 eV (2% of ωB97M-V's).", "of_which_eV": {"zero-point": -0.02, "spin–orbit": -0.04}}, "the_ion's_relaxation_from_the_neutral's_structure_in_ωB97M-V_eV": -0.03, "the_orbital_that_is_emptied_in_ωB97M-V": {"percent_on": {"Cl 3p": 85, "Pd 4d": 12}, "rms_radius_Å": 1.4, "without_that_electron_it_is_a": "triplet"}}, "attachment": {"vertical_electron_affinity": {"eV": {"ωB97M-V": 3.22, "PBE0-D3(BJ)": 3.11, "r²SCAN-D4": 3.09, "B2GP-PLYP-D3(BJ)": 3.58, "CCSD(T)": 3.34}, "agreement": "They agree on its sign, and span 0.49 eV (15% of ωB97M-V's).", "of_which_eV": {"spin–orbit": 0.0}}, "adiabatic_electron_affinity": {"eV": {"ωB97M-V": 3.3, "PBE0-D3(BJ)": 3.17, "r²SCAN-D4": 3.15, "B2GP-PLYP-D3(BJ)": 3.64, "CCSD(T)": 3.41}, "agreement": "They agree on its sign, and span 0.49 eV (15% of ωB97M-V's).", "of_which_eV": {"zero-point": 0.0, "spin–orbit": 0.01}}, "anion's_vertical_detachment_energy": {"eV": {"ωB97M-V": 3.36, "PBE0-D3(BJ)": 3.24, "r²SCAN-D4": 3.22, "B2GP-PLYP-D3(BJ)": 3.77, "CCSD(T)": 3.48}, "agreement": "They agree on its sign, and span 0.55 eV (16% of ωB97M-V's).", "of_which_eV": {"spin–orbit": 0.01}}, "the_ion's_relaxation_from_the_neutral's_structure_in_ωB97M-V_eV": -0.07, "the_extra_electron's_orbital_in_the_relaxed_anion_in_ωB97M-V": {"percent_on": {"Pd 4d": 51, "O 2p": 20, "Pd 5s": 12, "beyond the free atoms' filled and partly filled shells": 13}, "rms_radius_Å": 1.5, "without_that_electron_it_is_a": "quartet"}}, "breaking": {"a_threshold_is": "The least energy that an electron has to bring, for two parts at rest in their lowest forms. An ion can appear later than that, since no barrier or rate of breaking is calculated, and attachment happens only at the molecule's resonances, which aren't calculated either. A negative threshold means that the step gives out energy. To break a bond into neutrals or an ion pair, an electron usually has to excite the molecule first, which can take several eV more than the energy given. Only the breaks that are listed were calculated, and another, such as one within a ligand or the loss of H2 or HX, may need less.", "breaks": [{"parts": [{"species": "PdCl", "name": "palladium monochloride", "spins": {"PdCl": "doublet", "PdCl⁺": "triplet", "PdCl⁻": "singlet"}, "in_ωB97M-V_eV": {"adiabatic ionisation energy": 9.8, "adiabatic electron affinity": 1.92}}, {"species": "O", "name": "oxygen atom", "spins": {"O": "triplet", "O⁺": "quartet", "O⁻": "doublet"}, "in_ωB97M-V_eV": {"adiabatic ionisation energy": 13.79, "adiabatic electron affinity": 1.47}}], "thresholds": [{"bond dissociation energy at 0 K": "PdOCl → PdCl + O", "eV": {"ωB97M-V": 2.2, "PBE0-D3(BJ)": 2.54, "r²SCAN-D4": 3.25, "B2GP-PLYP-D3(BJ)": 2.37, "CCSD(T)": 2.57}, "agreement": "They agree on its sign, and span 1.05 eV (48% of ωB97M-V's).", "of_which_eV": {"zero-point": -0.06, "spin–orbit": -0.04}}, {"dissociative ionisation": "e⁻ + PdOCl → PdCl⁺ + O + 2 e⁻", "eV": {"ωB97M-V": 12.0, "PBE0-D3(BJ)": 12.21, "r²SCAN-D4": 12.79, "B2GP-PLYP-D3(BJ)": 12.21, "CCSD(T)": 12.35}, "agreement": "They agree on its sign, and span 0.79 eV (7% of ωB97M-V's).", "of_which_eV": {"zero-point": -0.06, "spin–orbit": -0.06}, "dissociation_energy_of_PdOCl⁺_into_these_in_ωB97M-V_eV": 1.39}, {"dissociative ionisation": "e⁻ + PdOCl → PdCl + O⁺ + 2 e⁻", "eV": {"ωB97M-V": 15.99, "PBE0-D3(BJ)": 16.37, "r²SCAN-D4": 16.93, "B2GP-PLYP-D3(BJ)": 16.02, "CCSD(T)": 16.08}, "agreement": "They agree on its sign, and span 0.94 eV (6% of ωB97M-V's).", "of_which_eV": {"zero-point": -0.06, "spin–orbit": -0.04}, "dissociation_energy_of_PdOCl⁺_into_these_in_ωB97M-V_eV": 5.38}, {"dissociative attachment": "e⁻ + PdOCl → PdCl⁻ + O", "eV": {"ωB97M-V": 0.28, "PBE0-D3(BJ)": 0.66, "r²SCAN-D4": 1.25, "B2GP-PLYP-D3(BJ)": 0.24, "CCSD(T)": 0.5}, "agreement": "They agree on its sign, and span 1.01 eV (361% of ωB97M-V's).", "of_which_eV": {"zero-point": -0.07, "spin–orbit": 0.02}, "dissociation_energy_of_PdOCl⁻_into_these_in_ωB97M-V_eV": 3.58}, {"dissociative attachment": "e⁻ + PdOCl → PdCl + O⁻", "eV": {"ωB97M-V": 0.73, "PBE0-D3(BJ)": 1.18, "r²SCAN-D4": 1.76, "B2GP-PLYP-D3(BJ)": 0.99, "CCSD(T)": 1.18}, "agreement": "They agree on its sign, and span 1.03 eV (141% of ωB97M-V's).", "of_which_eV": {"zero-point": -0.06, "spin–orbit": -0.04}, "dissociation_energy_of_PdOCl⁻_into_these_in_ωB97M-V_eV": 4.03}, {"ion pair": "e⁻ + PdOCl → PdCl⁺ + O⁻ + e⁻", "eV": {"ωB97M-V": 10.53, "PBE0-D3(BJ)": 10.85, "r²SCAN-D4": 11.3, "B2GP-PLYP-D3(BJ)": 10.84, "CCSD(T)": 10.95}, "agreement": "They agree on its sign, and span 0.77 eV (7% of ωB97M-V's).", "of_which_eV": {"zero-point": -0.06, "spin–orbit": -0.06}}]}, {"parts": [{"species": "PdO", "name": "palladium monoxide", "spins": {"PdO": "triplet", "PdO⁺": "quartet", "PdO⁻": "doublet"}, "in_ωB97M-V_eV": {"adiabatic ionisation energy": 8.9, "adiabatic electron affinity": 1.4}}, {"species": "Cl", "name": "chlorine atom", "spins": {"Cl": "doublet", "Cl⁺": "triplet", "Cl⁻": "singlet"}, "in_ωB97M-V_eV": {"adiabatic ionisation energy": 12.99, "adiabatic electron affinity": 3.59}}], "thresholds": [{"bond dissociation energy at 0 K": "PdOCl → PdO + Cl", "eV": {"ωB97M-V": 2.86, "PBE0-D3(BJ)": 3.12, "r²SCAN-D4": 3.51, "B2GP-PLYP-D3(BJ)": 3.08, "CCSD(T)": 3.12}, "agreement": "They agree on its sign, and span 0.65 eV (23% of ωB97M-V's).", "of_which_eV": {"zero-point": -0.05, "spin–orbit": -0.04}}, {"dissociative ionisation": "e⁻ + PdOCl → PdO⁺ + Cl + 2 e⁻", "eV": {"ωB97M-V": 11.75, "PBE0-D3(BJ)": 11.97, "r²SCAN-D4": 12.26, "B2GP-PLYP-D3(BJ)": 12.08, "CCSD(T)": 11.92}, "agreement": "They agree on its sign, and span 0.51 eV (4% of ωB97M-V's).", "of_which_eV": {"zero-point": -0.04, "spin–orbit": -0.03}, "dissociation_energy_of_PdOCl⁺_into_these_in_ωB97M-V_eV": 1.15}, {"dissociative ionisation": "e⁻ + PdOCl → PdO + Cl⁺ + 2 e⁻", "eV": {"ωB97M-V": 15.84, "PBE0-D3(BJ)": 16.09, "r²SCAN-D4": 16.54, "B2GP-PLYP-D3(BJ)": 15.97, "CCSD(T)": 16.02}, "agreement": "They agree on its sign, and span 0.70 eV (4% of ωB97M-V's).", "of_which_eV": {"zero-point": -0.05, "spin–orbit": -0.02}, "dissociation_energy_of_PdOCl⁺_into_these_in_ωB97M-V_eV": 5.23}, {"dissociative attachment": "e⁻ + PdOCl → PdO⁻ + Cl", "eV": {"ωB97M-V": 1.45, "PBE0-D3(BJ)": 1.57, "r²SCAN-D4": 1.7, "B2GP-PLYP-D3(BJ)": 1.75, "CCSD(T)": 1.29}, "agreement": "They agree on its sign, and span 0.46 eV (32% of ωB97M-V's).", "of_which_eV": {"zero-point": -0.05, "spin–orbit": -0.06}, "dissociation_energy_of_PdOCl⁻_into_these_in_ωB97M-V_eV": 4.75}, {"dissociative attachment": "e⁻ + PdOCl → PdO + Cl⁻", "eV": {"ωB97M-V": -0.73, "PBE0-D3(BJ)": -0.4, "r²SCAN-D4": -0.06, "B2GP-PLYP-D3(BJ)": -0.43, "CCSD(T)": -0.4}, "agreement": "They agree on its sign, and span 0.67 eV (92% of ωB97M-V's).", "of_which_eV": {"zero-point": -0.05, "spin–orbit": 0.0}, "dissociation_energy_of_PdOCl⁻_into_these_in_ωB97M-V_eV": 2.57}, {"ion pair": "e⁻ + PdOCl → PdO⁺ + Cl⁻ + e⁻", "eV": {"ωB97M-V": 8.17, "PBE0-D3(BJ)": 8.45, "r²SCAN-D4": 8.69, "B2GP-PLYP-D3(BJ)": 8.57, "CCSD(T)": 8.4}, "agreement": "They agree on its sign, and span 0.52 eV (6% of ωB97M-V's).", "of_which_eV": {"zero-point": -0.04, "spin–orbit": 0.01}}]}], "notes": ["In ωB97M-V the lowest dissociative ionisation here is e⁻ + PdOCl → PdO⁺ + Cl + 2 e⁻, at 11.75 eV. It's the lowest in the other methods too.", "In ωB97M-V the lowest dissociative attachment here is e⁻ + PdOCl → PdO + Cl⁻, at -0.73 eV. It's the lowest in the other methods too."]}, "structures": [{"species": "PdOCl", "spin": "quartet", "⟨S²⟩_in_ωB97M-V": 3.77, "spins_relaxed": ["doublet", "quartet"], "electronic_energies_of_other_low_spins_over_this_one_eV": {"doublet": {"ωB97M-V": 0.34, "PBE0-D3(BJ)": 0.26, "r²SCAN-D4": 0.22, "B2GP-PLYP-D3(BJ)": 0.36, "note": "This is a mixture of spins (⟨S²⟩ is 1.77 in ωB97M-V), so the pure doublet's gap may differ much."}}, "starts_relaxed": {"by the learned potential": 18, "by DFT": 11}, "in_ωB97X-D3(BJ)": {"parts": [{"part": "Pd", "count": 1, "Hirshfeld_charge_e": 0.7, "Hirshfeld_spin": 1.52}, {"part": "O", "count": 1, "distances_Å": {"Pd–O": 1.755}, "Hirshfeld_charge_e": -0.26, "Hirshfeld_spin": 1.32}, {"part": "Cl", "count": 1, "distances_Å": {"Pd–Cl": 2.237}, "Hirshfeld_charge_e": -0.44, "Hirshfeld_spin": 0.16}], "angles_degrees": {"Cl–Pd–O": [180]}, "zero_point_energy_eV": 0.084, "harmonic_wavenumbers_cm⁻¹": "113 114 386 741", "atoms_Å": "Pd 0.000 0.000 0.000; O 1.641 -0.150 0.603; Cl -2.092 0.191 -0.768"}}, {"species": "PdOCl⁺", "spin": "triplet", "⟨S²⟩_in_ωB97M-V": 2.92, "spins_relaxed": ["singlet", "triplet", "quintet", "septet"], "electronic_energies_of_other_low_spins_over_this_one_eV": {"quintet": {"ωB97M-V": 0.15, "PBE0-D3(BJ)": 0.2, "r²SCAN-D4": 0.35, "B2GP-PLYP-D3(BJ)": 0.12}, "singlet": {"ωB97M-V": 0.27, "PBE0-D3(BJ)": 0.22, "r²SCAN-D4": 0.23, "B2GP-PLYP-D3(BJ)": 0.28, "note": "This is a mixture of spins (⟨S²⟩ is 1.90 in ωB97M-V), so the pure singlet's gap may differ much."}}, "starts_relaxed": {"by the learned potential": 72, "by DFT": 22}, "in_ωB97X-D3(BJ)": {"parts": [{"part": "Pd", "count": 1, "Hirshfeld_charge_e": 0.81, "Hirshfeld_spin": 1.25}, {"part": "O", "count": 1, "distances_Å": {"Pd–O": 1.777}, "Hirshfeld_charge_e": -0.01, "Hirshfeld_spin": 1.59}, {"part": "Cl", "count": 1, "distances_Å": {"Pd–Cl": 2.331}, "Hirshfeld_charge_e": 0.19, "Hirshfeld_spin": -0.84}], "angles_degrees": {"Cl–Pd–O": [180]}, "zero_point_energy_eV": 0.064, "harmonic_wavenumbers_cm⁻¹": "78 107 228 616", "atoms_Å": "Pd 0.000 0.000 0.000; O 1.655 -0.141 0.632; Cl -2.170 0.185 -0.830"}}, {"species": "PdOCl⁻", "spin": "triplet", "⟨S²⟩_in_ωB97M-V": 2.03, "spins_relaxed": ["singlet", "triplet"], "electronic_energies_of_other_low_spins_over_this_one_eV": {"singlet": {"ωB97M-V": 0.32, "PBE0-D3(BJ)": 0.44, "r²SCAN-D4": 0.43, "B2GP-PLYP-D3(BJ)": 0.88, "note": "This is a mixture of spins (⟨S²⟩ is 1.01 in ωB97M-V), so the pure singlet's gap may differ much. It's probably about twice as large."}}, "starts_relaxed": {"by the learned potential": 40, "by DFT": 14}, "in_ωB97X-D3(BJ)": {"parts": [{"part": "Pd", "count": 1, "Hirshfeld_charge_e": 0.19, "Hirshfeld_spin": 0.93}, {"part": "O", "count": 1, "distances_Å": {"Pd–O": 1.801}, "Hirshfeld_charge_e": -0.54, "Hirshfeld_spin": 0.99}, {"part": "Cl", "count": 1, "distances_Å": {"Pd–Cl": 2.311}, "Hirshfeld_charge_e": -0.65, "Hirshfeld_spin": 0.08}], "angles_degrees": {"Cl–Pd–O": [180]}, "zero_point_energy_eV": 0.079, "harmonic_wavenumbers_cm⁻¹": "109 109 304 753", "atoms_Å": "Pd 0.000 0.000 0.000; O 1.684 -0.152 0.620; Cl -2.161 0.200 -0.797"}}], "notes_on_the_results": {"doubts": ["ωB97M-V is 0.45 eV from CCSD(T) for e⁻ + PdOCl → PdCl + O⁻ (and over 0.35 eV for 2 more thresholds), so the main value is unsure.", "In ωB97M-V, PdOCl⁺ is a mixture of spins (⟨S²⟩ is 2.92, against 2.00 for a pure triplet), and no energy is corrected for that.", "In the reference determinant of B2GP-PLYP-D3(BJ), PdO⁻ is a mixture of spins (⟨S²⟩ is 1.48, against 0.75 for a pure doublet), which makes B2GP-PLYP-D3(BJ) less sure.", "In ωB97M-V, PdOCl⁺ at the neutral's structure is a mixture of spins (⟨S²⟩ is 2.87, against 2.00 for a pure triplet), and no energy is corrected for that."]}, "run_times": ["search over shapes, conformers and spins, with the learned potential OrbMol-v2, 2 runs (2 to 3 atoms): 9 to 18 s each on 4 vCPUs (AMD EPYC).", "ωB97X-D3(BJ) relaxations of a neutral species, with its vibrations, and its single points in four functionals and with spin–orbit coupling, and its ions at that structure, its Hartree–Fock orbitals and its dipole in small fields, in PySCF, 5 runs (1 to 3 atoms): 20 to 534 s each on 4 vCPUs (AMD EPYC, Intel Xeon).", "CCSD(T) in a quadruple-zeta basis, in PySCF, 12 runs (2 to 3 atoms): 53 to 548 s each on 8 vCPUs (AMD EPYC, Intel Xeon).", "search over the ions' shapes, conformers and spins, with the learned potential OrbMol-v2 (3 atoms): 25 s on 4 vCPUs (AMD EPYC).", "ωB97X-D3(BJ) relaxations of a cation, with its vibrations, and its single points in four functionals and with spin–orbit coupling, in PySCF, 5 runs (1 to 3 atoms): 7 to 465 s each on 4 vCPUs (AMD EPYC).", "ωB97X-D3(BJ) relaxations of an anion, with its vibrations, and its single points in four functionals and with spin–orbit coupling, in PySCF, 5 runs (1 to 3 atoms): 10 to 672 s each on 4 vCPUs (AMD EPYC).", "CCSD(T) in a quadruple-zeta basis, in PySCF, 6 runs (1 atoms): 5 to 10 s each on 4 vCPUs (AMD EPYC)."]}